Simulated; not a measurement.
{"formula": "C13H10I2N2O", "space_group": "C2/c", "property": "orbital make-up of the electronic states", "method": {"name": "r²SCAN+rVV10, with Löwdin's projections of the states", "program": "our DFT code", "known_error": "In our tests on 61 crystals, our DFT code and VASP agreed within 0.05 eV on a centre and 1 point on a share nine times in ten, but another choice of orbitals often changes a share by 10 to 60% of itself, and typically moves a centre by 0.1 eV, or by 0.3 for an early metal's d and 0.7 for a metal's p."}, "notes": ["Our DFT code projects the states on free atoms' orbitals, made orthogonal by Löwdin's method, and our own script averages over energy, so counts and shares are approximate.", "A shell's centre is the mean energy of the middle 80% of its filled states, over all its element's atoms, and its marks are the means around their 10% and 90% points. Its count includes its share of the bonds, so a formally empty shell has one too.", "Energies are from the valence-band top, and states are counted down to −12 eV. A shell may have gaps between its marks, so its centre is a mean and needn't be a level. Weight in a distant band can pull a mark far out, and the centre too.", "The shares of the highest filled and the lowest empty state are means over any states that are degenerate with them. Those within 0.3 eV can differ, since a flatter band nearby can outweigh that state.", "The rest of the states lies in shells that aren't named, such as most elements' outer s, or in no orbital, as between the atoms.", "These states are calculated without spin–orbit coupling, which would split I 5p.", "The remaining notes are on the crystal's structure and ground state.", "In a crystal of molecules, the gap in r²SCAN+rVV10 was typically 35 to 45% narrower than by G₀W₀ in our tests."], "caution": "Some of these results are doubtful; see the notes after them.", "structure": {"cell": {"a": 28.947, "b": 4.618, "c": 9.639, "beta": 92.48}, "sites": [["C", "4e", 0, 0.1451, 0.25], ["C", "8f", 0.066, 0.3244, 0.4913], ["C", "8f", 0.0713, 0.1036, 0.3945], ["C", "8f", 0.1042, 0.4343, 0.5656], ["C", "8f", 0.1152, -0.0098, 0.3753], ["C", "8f", 0.1478, 0.3194, 0.5446], ["C", "8f", 0.1535, 0.0967, 0.4502], ["H", "8f", 0.0337, 0.2324, 0.7985], ["H", "8f", 0.032, 0.4075, 0.5111], ["H", "8f", 0.0998, 0.3933, 0.1402], ["H", "8f", 0.1195, 0.1824, 0.801], ["H", "8f", 0.1874, 0.0071, 0.4336], ["O", "4e", 0, 0.4135, 0.25], ["N", "8f", 0.0333, 0.016, 0.8189], ["I", "8f", 0.2057, 0.4835, 0.658]], "relaxed_in": "r²SCAN+rVV10", "starting_structure": "a measured one from the Crystallography Open Database"}, "values": {"filled_shells": {"C 2p": {"electrons_per_atom": 2.7, "centre_eV": -5.0, "lower_mark_eV": -9.7, "upper_mark_eV": -1.1}, "H 1s": {"electrons_per_atom": 0.7, "centre_eV": -6.44, "lower_mark_eV": -10.3, "upper_mark_eV": -3.5}, "O 2p": {"electrons_per_atom": 4.7, "centre_eV": -3.62, "lower_mark_eV": -7.5, "upper_mark_eV": -1.5}, "N 2p": {"electrons_per_atom": 3.7, "centre_eV": -5.86, "lower_mark_eV": -10.3, "upper_mark_eV": -0.9}, "I 5p": {"electrons_per_atom": 4.9, "centre_eV": -1.7, "lower_mark_eV": -4.4, "upper_mark_eV": -0.4}}, "shares_within_0.3_eV_of_the_valence_band_top_percent": {"C 2p": 47, "I 5p": 26, "N 2p": 24, "the rest": 2}, "shares_within_0.3_eV_of_the_conduction_band_bottom_percent": {"C 2p": 68, "I 5p": 12, "H 1s": 3, "O 2p": 2, "N 2p": 1, "the rest": 15}, "shares_of_the_highest_filled_state_percent": {"C 2p": 45, "I 5p": 30, "N 2p": 23, "the rest": 2}, "shares_of_the_lowest_empty_state_percent": {"C 2p": 81, "O 2p": 5, "I 5p": 3, "H 1s": 1, "N 2p": 1, "the rest": 9}}, "ground_state": {"method": "r²SCAN+rVV10", "program": "our DFT code", "energy_above_hull_meV_per_atom": 269, "magnetic_order": "none"}, "notes_on_the_results": {"notes": ["What a shell has below the lowest energy that is counted, as in the 2s bands of N, O and F, is left out, so its count can be short. That limit may run through a band here, so the marks and centres of H 1s and N 2p may depend on it.", "The remaining notes are on the crystal's structure and ground state.", "Its volume ends 6% smaller than in the measured structure from which it began. The calculation leaves out thermal and zero-point expansion."]}, "run_times": {"this_property": ["Our DFT code, r²SCAN+rVV10 single point with density of states (56 atoms, 108 k-points, 864-point k-mesh for the density of states): 5.5 min on 16 vCPUs (Intel Xeon)."]}}